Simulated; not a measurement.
{"formula": "Pb2CoWO6", "space_group": "C2/m", "property": "infrared spectrum", "method": {"name": "r²SCAN+U (U = 2.3 eV on Co and 3 eV on W), from the harmonic vibrations at Γ and the Born charges, with those charges from Berry phases, and with the electronic permittivity in HSE06", "program": "dft", "known_error": "In our tests of r²SCAN on 200 measured infrared and Raman lines of 41 crystals, half of the frequencies were within 1.6% and nine in ten within 7%, soft ones worst, but no intensity was compared with a measurement; none of those tests was on a magnet."}, "notes": ["By symmetry, the optical modes are 7Ag + 5Bg, seen in Raman spectra alone; and 6Au + 9Bu, seen in infrared spectra alone.", "Only a few kinds of bond are examined in naming a mode's motion, so it may also stretch others.", "The lines are at their harmonic, transverse frequencies. Stability away from Γ wasn't calculated. Intensities are areas, averaged over directions and for a mole of the formula as it's written. A relative one has the largest as 100, and is null where symmetry forbids the line. Brackets give the direction of the field that is absorbed. Only the main shares of the kinetic energy are given.", "The values leave out spin–orbit coupling.", "The remaining notes are on the crystal's structure and ground state.", "In our tests on oxides, the gap in r²SCAN with a U missed measured ones by 0.5 eV on average, and was about as often too wide as too narrow.", "r²SCAN+U can choose the wrong magnetic order, or give one to a crystal that really has none."], "caution": "Some of these results are doubtful; see the notes after them.", "values": {"infrared_active_lines": 15, "strongest_line_cm-1": 565, "its_intensity_km_per_mol": 1285, "total_intensity_km_per_mol": 12450, "highest_polar_longitudinal_frequency_cm-1": 694, "lines": [{"frequency_cm-1": 22, "symmetry": "Au (∥ b)", "relative_intensity": 64, "raman_active": false, "kinetic_energy": "Pb 42%, O 34%, W 20%"}, {"frequency_cm-1": 53, "symmetry": "Bg", "relative_intensity": null, "raman_active": true, "kinetic_energy": "Pb 89%"}, {"frequency_cm-1": 63, "symmetry": "Bu (⊥ b)", "relative_intensity": 67, "raman_active": false, "kinetic_energy": "Pb 42%, O 33%, W 21%"}, {"frequency_cm-1": 71, "symmetry": "Bu (⊥ b)", "relative_intensity": 45, "raman_active": false, "kinetic_energy": "Pb 44%, W 28%, O 25%"}, {"frequency_cm-1": 72, "symmetry": "Ag", "relative_intensity": null, "raman_active": true, "kinetic_energy": "Pb 99%"}, {"frequency_cm-1": 74, "symmetry": "Ag", "relative_intensity": null, "raman_active": true, "kinetic_energy": "Pb 99%"}, {"frequency_cm-1": 84, "symmetry": "Bg", "relative_intensity": null, "raman_active": true, "kinetic_energy": "O 98%"}, {"frequency_cm-1": 102, "symmetry": "Bg", "relative_intensity": null, "raman_active": true, "kinetic_energy": "O 91%"}, {"frequency_cm-1": 186, "symmetry": "Bu (⊥ b)", "relative_intensity": 83, "raman_active": false, "kinetic_energy": "Co 76%, O 20%"}, {"frequency_cm-1": 191, "symmetry": "Ag", "relative_intensity": null, "raman_active": true, "kinetic_energy": "O 100%"}, {"frequency_cm-1": 208, "symmetry": "Au (∥ b)", "relative_intensity": 89, "raman_active": false, "kinetic_energy": "Co 66%, O 31%"}, {"frequency_cm-1": 221, "symmetry": "Bu (⊥ b)", "relative_intensity": 60, "raman_active": false, "kinetic_energy": "Co 80%, O 18%"}, {"frequency_cm-1": 228, "symmetry": "Au (∥ b)", "relative_intensity": 0, "raman_active": false, "kinetic_energy": "O 99%"}, {"frequency_cm-1": 235, "symmetry": "Au (∥ b)", "relative_intensity": 23, "raman_active": false, "kinetic_energy": "O 53%, W 27%, Co 20%"}, {"frequency_cm-1": 263, "symmetry": "Bu (⊥ b)", "relative_intensity": 80, "raman_active": false, "kinetic_energy": "W 48%, O 38%"}, {"frequency_cm-1": 272, "symmetry": "Au (∥ b)", "relative_intensity": 41, "raman_active": false, "kinetic_energy": "O 73%, W 24%"}, {"frequency_cm-1": 274, "symmetry": "Bu (⊥ b)", "relative_intensity": 86, "raman_active": false, "kinetic_energy": "O 58%, W 33%"}, {"frequency_cm-1": 299, "symmetry": "Bu (⊥ b)", "relative_intensity": 36, "raman_active": false, "kinetic_energy": "O 88%"}, {"frequency_cm-1": 372, "symmetry": "Bg", "relative_intensity": null, "raman_active": true, "kinetic_energy": "O 99%"}, {"frequency_cm-1": 378, "symmetry": "Ag", "relative_intensity": null, "raman_active": true, "kinetic_energy": "O 100%"}, {"frequency_cm-1": 394, "symmetry": "Ag", "relative_intensity": null, "raman_active": true, "kinetic_energy": "O 100%"}, {"frequency_cm-1": 549, "symmetry": "Bg", "relative_intensity": null, "raman_active": true, "kinetic_energy": "O 100%", "motion": "stretches W–O"}, {"frequency_cm-1": 550, "symmetry": "Au (∥ b)", "relative_intensity": 97, "raman_active": false, "kinetic_energy": "O 97%", "motion": "stretches W–O"}, {"frequency_cm-1": 562, "symmetry": "Ag", "relative_intensity": null, "raman_active": true, "kinetic_energy": "O 100%", "motion": "stretches W–O"}, {"frequency_cm-1": 565, "symmetry": "Bu (⊥ b)", "relative_intensity": 100, "raman_active": false, "kinetic_energy": "O 97%", "motion": "stretches W–O"}, {"frequency_cm-1": 570, "symmetry": "Bu (⊥ b)", "relative_intensity": 99, "raman_active": false, "kinetic_energy": "O 97%", "motion": "stretches W–O"}, {"frequency_cm-1": 813, "symmetry": "Ag", "relative_intensity": null, "raman_active": true, "kinetic_energy": "O 100%", "motion": "stretches W–O"}]}, "structure": {"cell": {"a": 9.746, "b": 5.647, "c": 5.71, "beta": 125.49}, "sites": [["Pb", "4i", 0.25, 0, 0.7391], ["Co", "2a", 0, 0, 0], ["W", "2d", 0, 0.5, 0.5], ["O", "4i", 0.2623, 0, 0.2042], ["O", "8j", 0.034, 0.2596, 0.2976]], "relaxed_in": "r²SCAN+U (U = 2.3 eV on Co and 3 eV on W)", "starting_structure": "a calculated one from the Materials Project"}, "ground_state": {"method": "r²SCAN+U", "program": "dft", "energy_above_hull_meV_per_atom": 19, "magnetic_order": "antiferromagnetic"}, "notes_on_the_results": {"notes": ["Those differ slightly, which adds to the error of any difference between the runs, and can by itself fail a check.", "The field's k-mesh was a little too coarse. So HSE06's response is corrected by half of the change that PBEsol+U shows from that mesh to a converged one, since HSE06's electronic permittivity changed by about that share in our tests. Uncorrected, the mean electronic permittivity is 5.92. In our tests HSE06's electronic permittivity was 5% below the measured one in MnO, and 7 to 25% below PBEsol+U's in four oxides.", "The second strongest line, at 570 cm⁻¹, is 99% as strong as the strongest, so a small error could make them change places.", "The Born charges, as means over directions and each element's atoms, are 3.72 for Pb, 2.86 for Co, 7.46 for W and −2.96 for O. A line's dipole needn't follow from the mean Born charges, since their principal values run from −4.41 to −2.07 for O.", "The polar mode at 22 cm⁻¹ is so soft that a small error in the forces would move it far."]}, "run_times": {"this_property": ["r²SCAN+U finite-difference Γ-point phonons with their ground state (20 atoms, 64 k-points, spin-polarised): 12 min on 16 vCPUs (AMD EPYC).", "r²SCAN+U single point with Berry-phase polarisation, 10 runs (20 atoms, 75 k-points, spin-polarised): 20 s to 2.8 min each on 4 vCPUs, summing to 16 min.", "r²SCAN+U single point with Berry-phase polarisation, 7 runs (20 atoms, 75 k-points, spin-polarised): 15 to 44 s each on 16 vCPUs, summing to 3.9 min.", "r²SCAN+U single point with Berry-phase polarisation, 2 runs (20 atoms, 75 k-points, spin-polarised): 4 s each on one H100 GPU.", "HSE06 single point (20 atoms, 24 k-points, spin-polarised): 5.8 min on 16 vCPUs (AMD EPYC).", "HSE06 DFPT permittivity and Born charges with their ground state (20 atoms, 24 k-points, spin-polarised): 29 min on 32 vCPUs (AMD EPYC).", "PBEsol+U single point, 5 runs (20 atoms, spin-polarised): from 9 s (24 k-points, light settings) to 39 s (192 k-points) on 4 vCPUs, summing to 1.8 min.", "PBEsol+U search for the lowest filling of the orbitals, 2 runs (20 atoms, 15 k-points, spin-polarised, light settings): 7 s to 2.5 min each on 4 vCPUs (AMD EPYC).", "PBEsol+U single point with band energies (20 atoms, 192 k-points, bands at 88 k-points, spin-polarised): 4 s on one H100 GPU.", "PBEsol+U single point with band energies, 2 runs (20 atoms, 192 k-points, spin-polarised): 39 s (bands at 27 k-points) and 41 s (bands at 15 k-points) on 4 vCPUs.", "PBEsol+U DFPT permittivity and Born charges with their ground state (20 atoms, 24 k-points, spin-polarised): 13 min on 4 vCPUs (Intel Xeon 6975P-C).", "PBEsol+U DFPT permittivity and Born charges with their ground state (20 atoms, 64 k-points, further k-points of its own for the field's response, spin-polarised): 97 s on 16 vCPUs (AMD EPYC).", "Together these used 24 vCPU-hours and 12 s of an H100."]}}